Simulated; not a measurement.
{"formula": "Ge", "crystal": "Ge", "space_group": "Fd-3m", "property": "how much a point defect lowers the lattice thermal conductivity", "of": {"defect": "Mg on Ge's site", "site": "8a (0.125, 0.125, 0.125)", "charge": 0, "unpaired_electrons": 0, "masses_amu": {"Mg": 24.3, "Ge": 72.6}, "1e20_per_cm3_as_percent_of_the_atoms": 0.23}, "method": {"programs": "VASP 6.6.1, with our own scripts for the relaxations and force constants", "steps": ["The defect's spin and starting structure were taken from a separate search of ours in VASP, among several structures.", "The aim was to relax it in r²SCAN in supercells of 64 and 216 sites, and in HSE06 and PBEsol in 64, and to take its force constants from moving the nearby atoms by ±0.02 Å, for its scattering of phonons. The runs have a cutoff of 420 eV and one k-point, away from Γ, but for r²SCAN's relaxation in the small supercell, which has 4 symmetric ones."], "sites_in_the_supercells": {"small": 64, "large": 216}}, "no_result": "Relaxed in r²SCAN, in the small supercell with 4 symmetric k-points, its highest filled level lies only 0.03 eV below the lowest empty one of that spin. Its vibrations would then mix those levels, which force constants don't describe.", "structure": {"host": {"cell_in_Å": {"r²SCAN": {"a": 5.68}, "HSE06": {"a": 5.675}, "PBEsol": {"a": 5.701}}, "sites_in_r²SCAN": [["Ge", "8a", 0.125, 0.125, 0.125]], "origin_choice": 2, "starting_structure": "a measured one from the Crystallography Open Database"}}, "run_times": ["r²SCAN relaxation in VASP (64 atoms): 420 s on 32 vCPUs (AMD EPYC)."]}